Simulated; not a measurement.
{"formula": "La2B2C3", "space_group": "C2/m", "property": "band gap", "method": {"name": "HSE06, without phonons or spin–orbit coupling, but for the values that name the coupling", "program": "dft", "known_error": "In our tests on 27 semiconductors to which it gave under 1 eV, HSE06 missed the measured gap by 0.2 eV on average."}, "notes": ["The change that spin–orbit coupling makes to the gap is from HSE06 made self-consistent with it."], "caution": "Some of these results are doubtful; see the notes after them.", "values": {"band_gap_eV": 0.27, "gap_type": "direct", "valence_top_at": "Γ", "conduction_bottom_at": "Γ", "least_direct_gap_eV": 0.27, "band_gap_with_spin_orbit_eV": 0.27, "least_direct_gap_with_spin_orbit_eV": 0.27}, "structure": {"cell": {"a": 14.184, "b": 3.921, "c": 4.116, "beta": 94.01}, "sites": [["La", "4i", 0.352, 0, 0.7412], ["B", "4i", 0.0791, 0, 0.8067], ["C", "2a", 0, 0, 0], ["C", "4i", 0.1727, 0, 0.7084]], "relaxed_in": "r²SCAN", "starting_structure": "a calculated one from the Alexandria database"}, "ground_state": {"method": "r²SCAN", "program": "dft", "energy_above_hull_meV_per_atom": 59, "band_gap_eV": 0.08, "magnetic_order": "none"}, "notes_on_the_results": {"notes": ["In so narrow a gap the coupling may have inverted the bands, which this calculation doesn't check."]}, "run_times": {"this_property": ["HSE06 single point with band energies, 2 runs (7 atoms, 147 k-points): 15 s (bands at 7 k-points) and 30 s (bands at 5 k-points) on 16 vCPUs.", "r²SCAN+SOC single point with band energies (7 atoms, 270 k-points, with a search for the band edges over many further k-points): 15 s on 16 vCPUs (AMD EPYC).", "HSE06+SOC single point (7 atoms, 147 k-points): 1.7 min on 16 vCPUs (Intel Xeon).", "HSE06+SOC single point with band energies (7 atoms, 147 k-points, bands at 5 k-points): 79 s on 16 vCPUs (AMD EPYC).", "Together these used 64 vCPU-minutes."]}}